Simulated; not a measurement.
{"formula": "Mn2RuIr", "space_group": "P4/mmm", "property": "orbital make-up of the electronic states", "method": {"name": "r²SCAN, with Löwdin's projections of the states", "program": "our DFT code", "known_error": "In our tests on 61 crystals, our DFT code and VASP agreed within 0.05 eV on a centre and 1 point on a share nine times in ten, but another choice of orbitals often changes a share by 10 to 60% of itself, and typically moves a centre by 0.1 eV, or by 0.3 for an early metal's d and 0.7 for a metal's p."}, "notes": ["Our DFT code projects the states on free atoms' orbitals, made orthogonal by Löwdin's method, and our own script averages over energy, so counts and shares are approximate.", "A shell's centre is the mean energy of the middle 80% of its filled states, over all its element's atoms, and its marks are the means around their 10% and 90% points. Its count includes its share of the bonds, so a formally empty shell has one too.", "Energies are from the Fermi level, and states are counted down to −12 eV. A shell may have gaps between its marks, so its centre is a mean and needn't be a level. Weight in a distant band can pull a mark far out, and the centre too.", "Densities of states are of both spins, and are converged to about 5%, except beside narrow peaks and in dips. Those at the Fermi level are averaged over about 0.1 eV, so beside a steep edge they take in its tail.", "The rest of the states lies in shells that aren't named, such as most elements' outer s, or in no orbital, as between the atoms. Most metals' empty p shells aren't projected on, so their neighbours' counts and shares take in part of that weight.", "These states are calculated without spin–orbit coupling, which would split Ir 5d.", "The remaining notes are on the crystal's structure and ground state.", "r²SCAN can give a metal moments that are too large, or that the real one lacks, and can choose the wrong order.", "r²SCAN's large moments on Mn made several metals' volumes over 5% too large in our tests."], "caution": "The crystal's structure or ground state is in some doubt; see the notes after the results.", "values": {"filled_shells": {"Mn 3d": {"electrons_per_atom": 5.6, "centre_eV": -2.86, "lower_mark_eV": -4.9, "upper_mark_eV": -1.0}, "Ru 4d": {"electrons_per_atom": 7.4, "centre_eV": -2.63, "lower_mark_eV": -5.2, "upper_mark_eV": -0.6}, "Ir 5d": {"electrons_per_atom": 8.0, "centre_eV": -3.32, "lower_mark_eV": -5.3, "upper_mark_eV": -1.0}}, "states_at_the_fermi_level_per_eV_per_atom": 0.7, "mean_states_per_eV_per_atom_in_ranges_from_the_fermi_level": {"−1.5 to 0 eV": 1.11, "−0.3 to 0 eV": 0.92, "0 to 0.3 eV": 0.53, "0 to 1.5 eV": 0.55}, "shares_at_the_fermi_level_percent": {"Ru 4d": 34, "Mn 3d": 28, "Ir 5d": 17, "the rest": 20}, "states_at_the_fermi_level_per_eV_per_atom_of_its_element": {"Mn 3d": 0.4, "Ru 4d": 0.95, "Ir 5d": 0.49}}, "structure": {"cell": {"a": 3.846, "c": 3.631}, "sites": [["Mn", "2e", 0, 0.5, 0.5], ["Ru", "1a", 0, 0, 0], ["Ir", "1c", 0.5, 0.5, 0]], "relaxed_in": "r²SCAN", "starting_structure": "a calculated one from the Open Quantum Materials Database"}, "ground_state": {"method": "r²SCAN", "program": "our DFT code", "energy_above_hull_meV_per_atom": 12, "magnetic_order": "antiferromagnetic"}, "notes_on_the_results": {"notes": ["Within 1.5 eV of the Fermi level the density of states, per eV and atom and averaged over about 0.1 eV, is highest (1.54) at −1.40 eV. Within 1.5 eV of the Fermi level it is lowest (0.31) at +1.25 eV.", "The remaining notes are on the crystal's structure and ground state.", "The crystal's relaxation moved far from the starting structure.", "The crystal's relaxation began in space group Pmm2 with 4 atoms in the primitive cell, and ended within 0.03 Å of the higher symmetry of space group P4/mmm."]}, "run_times": {"this_property": ["Our DFT code, r²SCAN single point with density of states (4 atoms, 810 k-points, 5,202-point k-mesh for the density of states, spin-polarised): 25 s on 16 vCPUs (AMD EPYC)."]}}